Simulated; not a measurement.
{"formula": "Eu3V2O8", "space_group": "C2", "property": "refractive index and optical absorption", "method": {"name": "r²SCAN by independent particles, moved to HSE06's gap, without excitons, local fields, phonons or spin–orbit coupling", "program": "dft", "known_error": "We have no test on magnets, and in our tests on 54 other crystals with direct gaps over 1.2 eV, it missed the refractive index measured below the gap by 3% on average."}, "notes": ["The onsets share the error of HSE06's gap. In our tests on three rock-salt chalcogenides of divalent europium, HSE06's gap was 1 to 1.5 eV narrower than the measured one, and we have no test on its other compounds.", "Coordinates of k are in the reciprocal axes of the conventional cell.", "The remaining notes are on the crystal's structure and ground state.", "r²SCAN can make the volume of a compound of divalent Eu 5% too small.", "r²SCAN puts europium's filled 4f states too high, so the real gap may be much wider than r²SCAN's.", "r²SCAN can choose the wrong magnetic order, or give one to a crystal that really has none."], "caution": "Some of these results are doubtful; see the notes after them.", "values": {"refractive_index_at_long_wavelengths": 2.76, "electronic_permittivity": 7.62, "refractive_index_at_589_nm": 1.13, "refractive_index_at_589_nm_by_polarisation": {"perpendicular to the ab plane": 1.09, "along a": 1.11, "along b": 1.25}, "birefringence_at_long_wavelengths": 0.155, "birefringence_at_589_nm": 0.156, "abbe_number": null, "onset_of_direct_absorption_at_1_per_μm_eV": 1.39, "onset_above_band_gap_eV": 0.01, "onset_of_direct_absorption_at_10_per_μm_eV": 1.46, "direct_absorption_at_589_nm_per_μm": 55, "efficiency_of_an_ideal_solar_cell_0.5_μm_thick_by_direct_absorption_percent": 29.4}, "structure": {"cell": {"a": 9.759, "b": 5.519, "c": 7.316, "beta": 115.99}, "sites": [["Eu", "2a", 0, 0, 0], ["Eu", "4c", 0.1991, 0.9446, 0.602], ["V", "4c", 0.0956, 0.4497, 0.784], ["O", "4c", 0.0355, 0.2196, 0.3212], ["O", "4c", -0.0039, 0.7255, 0.2926], ["O", "4c", 0.1706, 0.3988, 0.0404], ["O", "4c", 0.2369, 0.4237, 0.702]], "relaxed_in": "r²SCAN", "starting_structure": "a calculated one from the Open Quantum Materials Database"}, "ground_state": {"method": "r²SCAN", "program": "dft", "energy_above_hull_meV_per_atom": 22, "magnetic_order": "ferromagnetic"}, "notes_on_the_results": {"notes": ["Every transition is moved up by 1.15 eV, which makes the least direct gap 1.39 eV, as in HSE06. That is also its band gap, to within 0.02 eV.", "The transition across r²SCAN's least direct gap, at the zone-boundary point k = (0.5, 0.5, 0), is forbidden or nearly so: its Kane energy 2|p|²/m is under 0.01 eV. No transition at that point up to 3.0 eV higher has a mean Kane energy of 1 eV. But absorption is strong just above that gap, so the transition across the least direct gap doesn't describe the edge.", "The polarisations' onsets lie close together: their spread, from where one reaches 1 per μm to where all do, is 0.02 eV.", "Up to 8 eV, the mean ε₂, smoothed by 0.1 eV, has 5 peaks, of which the lowest in energy and the most prominent are 14 at 1.8 eV, 2.8 at 3.0 eV, 4.4 at 6.1 eV and 5.4 at 7.4 eV.", "Light of 589 nm lies above the direct gap, so the index there is the real part of a complex one, which we haven't tested and which can change fast with the wavelength. The mean index doesn't rise from 656 nm to 486, where it is 2.93 and 1.63, so it has no Abbe number.", "Sunlight (AM1.5G) offers 33.7 mA/cm² above the band gap of 1.38 eV, of which a film 500 nm thick on a mirror, with no reflection at its front, absorbs 29.6. With only the radiative loss of a perfect absorber with that gap, a film's efficiency would be 29.4%. That is as uncertain as the absorption near the edge.", "The shift exceeds the gap that it corrects, so the strength of the absorption near the edge is uncertain. Where that absorption is strong, the index is uncertain too, even at long wavelengths. In a magnet one shift for all transitions is crude, and those within an ion's own shell, which colour many such crystals, are missing. r²SCAN misplaces the f levels of Eu, so the transitions from or to them are unreliable.", "The remaining notes are on the crystal's structure and ground state.", "The crystal's relaxation moved far from the starting structure."]}, "run_times": {"this_property": ["HSE06 single point with band energies (13 atoms, 45 k-points, bands at 8 k-points, spin-polarised): 39 s on 16 vCPUs (AMD EPYC).", "r²SCAN single point with independent-particle optics (13 atoms, 240 k-points, 158 bands, k·p interpolation between the k-points, spin-polarised): 66 s on 16 vCPUs (AMD EPYC).", "r²SCAN single point with independent-particle optics (13 atoms, 240 k-points, 1 k-point for the optics, 62 empty bands, spin-polarised): 3.0 min on 16 vCPUs (Intel Xeon).", "Together these used 75 vCPU-minutes."]}}